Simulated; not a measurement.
{"formula": "BaSiN2", "space_group": "Cmce", "property": "dielectric response", "method": {"name": "r²SCAN perturbation theory, at 0 K", "program": "dft", "known_error": "In our tests against measurements, in r²SCAN, electronic permittivities of main-group and closed-shell compounds were typically 4% too high (65 crystals), and static ones under 20 were 4% off (85, mostly measured at room temperature)."}, "notes": ["The indices and the reflectance, at normal incidence, hold well below the gap and above the vibrations, and the polarisability is by Clausius and Mossotti's relation. A single permittivity is a mean over directions, and the single index and the reflectance follow from the mean electronic permittivity. The principal indices are listed lowest first, and the birefringence is their spread.", "Tensors have x along a and y in the plane of a and b, and a Born tensor is that of the atom at its site's listed position, with a row for each direction of the field. An element's sites are numbered in the structure's order.", "The listed frequencies are harmonic, at Γ and transverse, with each degenerate set given once. Stability away from Γ wasn't calculated.", "The remaining notes are on the crystal's structure and ground state.", "The gap in r²SCAN is typically 20 to 30% too narrow, by our tests."], "structure": {"cell": {"a": 5.612, "b": 11.444, "c": 7.595}, "sites": [["Ba", "8f", 0, 0.1638, 0.0638], ["Si", "8f", 0, 0.0487, 0.6402], ["N", "8e", 0.25, 0.4044, 0.25], ["N", "8f", 0, 0.1012, 0.4201]], "relaxed_in": "r²SCAN", "starting_structure": "a measured one from the Crystallography Open Database"}, "values": {"static_permittivity": 15.2, "electronic_permittivity": 4.9, "ionic_permittivity": 10.3, "refractive_index": 2.21, "principal_refractive_indices": [2.17, 2.234, 2.237], "birefringence": 0.067, "reflectance_below_the_gap": 0.143, "electronic_polarisability_Å3_per_formula_unit": 8.23, "static_permittivity_tensor": [[15.5, 0, 0], [0, 14.2, 0], [0, 0, 15.8]], "electronic_permittivity_tensor": [[5.01, 0, 0], [0, 4.71, 0], [0, 0, 4.99]], "born_charges_e": [{"site": "Ba", "mean": 2.77, "tensor": [[2.78, 0, 0], [0, 2.55, -0.07], [0, -0.09, 2.99]]}, {"site": "Si", "mean": 2.89, "tensor": [[3.23, 0, 0], [0, 2.31, 0.5], [0, 0.57, 3.13]]}, {"site": "N1", "mean": -2.87, "tensor": [[-3.67, 0, -0.65], [0, -1.93, 0], [-0.76, 0, -3.0]]}, {"site": "N2", "mean": -2.8, "tensor": [[-2.34, 0, 0], [0, -2.93, -0.08], [0, -0.11, -3.11]]}], "infrared_active_frequencies_cm-1": [79, 129, 145, 145, 155, 208, 310, 369, 447, 496, 531, 693, 755, 769, 793, 961, 1024], "permittivity_that_each_adds": [0.0, 0.52, 2.58, 2.23, 2.59, 0.03, 0.05, 0.02, 0.36, 0.56, 0.02, 0.43, 0.08, 0.38, 0.03, 0.32, 0.09], "other_optical_frequencies_cm-1": [78, 96, 96, 100, 110, 116, 130, 165, 226, 238, 239, 306, 327, 369, 399, 448, 452, 476, 586, 644, 655, 656, 684, 693, 777, 806, 961, 1077], "highest_polar_longitudinal_frequency_cm-1": 1065}, "ground_state": {"method": "r²SCAN", "program": "dft", "energy_above_hull_meV_per_atom": 0, "magnetic_order": "none"}, "notes_on_the_results": {"notes": ["Of the 10.3 that the ions add to the mean permittivity, 2.59 comes from the vibration at 155 cm⁻¹ (kinetic energy 37% N, 34% Si and 28% Ba), 2.58 from that at 145 cm⁻¹ (36% N, 35% Si and 29% Ba) and 2.23 from that at 145 cm⁻¹ (40% Ba, 37% N and 23% Si). The lowest vibration that adds 0.1 or more is at 129 cm⁻¹ (87% Ba), and adds 0.52. The polar vibrations' mean frequency, weighted by what each adds and taken over inverse squares, is 166 cm⁻¹.", "The lowest optical vibration's kinetic energy is 94% Ba, and the highest one's 84% N and 16% Si.", "The structure's symmetry forbids piezoelectricity."]}, "run_times": {"this_property": ["r²SCAN DFPT Γ-point phonons, permittivity and Born charges with their ground state (16 atoms, 45 k-points, 96-point k-mesh for the field's response in a reduced basis): 1.8 min on 16 vCPUs (AMD EPYC)."]}}